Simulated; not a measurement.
{"material": "amorphous Er₀.₈Ba₀.₂O₀.₈₅N₀.₃₇ on GaN", "family": "amorphous insulators on GaN and silicon carbide", "design": {"channel": "GaN", "host": "Er", "guest": "Ba", "share": 0.2, "nitrogen": 0.3}, "what": "one periodic stack of amorphous Er₀.₈Ba₀.₂O₀.₈₅N₀.₃₇ and GaN(0001), with two interfaces", "formula": "Ba9Er37Ga120H18N139O45", "method": "Quenched from the melt with the learned potential PET-MAD, and partly relaxed in r²SCAN (our DFT code) with the channel's inner planes held. The barriers use this stack's line-up, HSE06 edges for the channel, and dielectric-dependent PBE0 edges for the vibrating glass. The channel is two mirrored halves, whose backs are capped with hydrogen and face each other across a gap.", "check_against_measurements": {"summary": "Barriers for holes were compared with 18 photoemission values from three groups, mostly of simple oxides on GaN. A change of insulator within one group's values was 0.63 eV off, against 1.03 eV for predicting no change, but among the metal oxides alone it was hardly better than predicting no change. Barriers for electrons failed the same check (1.6 eV off, no better than no change), and oxynitrides, the interface's own dipole and the other properties are unchecked.", "properties": {"barrier for holes": {"bar": "missed, with an error in a change of 0.63 eV, where 0.5 was allowed and predicting no change gives 1.03", "least_change_taken_as_resolved": "0.65 eV"}}, "failed": {"barrier for electrons": "an error in a change of 1.63 eV, against a bar of 0.50 and 1.60 for predicting no change"}}, "known_limit": "Against 12 measured cases on GaN and SiC, ten of this method's conduction edges were within about 0.8 eV, as often high as low. MgO's was about 3 eV too low, and that of an oxide of Al and Ti 1.5 eV too high. So a change in the barrier for electrons between insulators was no better than predicting none. Where our DFT code holds a lanthanide's 4f shell in the core, it uses pslibrary's PAW files with an added f projector. That projector was set by agreement with VASP, so a repeat in VASP isn't wholly independent.", "caveats": ["The learned potential treated Er as Y. DFT has Er with its 4f shell in the core, so the edges leave out any 4f levels.", "By our own rule, a cell is partly crystallised if its cations' strongest Bragg peak is over half a perfect crystal's. Glassy ones have 0.15 to 0.4 of it, and some lie between.", "The hybrid's gaps of these glasses can miss those of real films by about 2 eV either way. Silica's is 9.9 eV against a measured 8.9 (Afanas'ev and Stesmans, 2000), and MgO's barriers on GaN are 2.3 eV for holes and 0.1 for electrons, against a measured 1.2 and 2.8 (Supardan and colleagues, 2019)."], "quench_ps": 13.8, "partly_crystallised": false, "strongest_bragg_peak_of_the_cations": 0.342, "barriers_ev": {"electrons": 0.258, "holes": -0.095}, "r2scan_gap_at_one_k_point_ev": 1.25, "largest_force_left_ev_angstrom": 0.367, "structure_from_learned_potential": {"lattice_angstrom": [[9.567, 5.524, 0.0], [-9.567, 5.524, 0.0], [0.0, 0.0, 49.235]], "sites_fractional": [["Ga", 0.9989, 0.4928, 0.5712], ["Ga", 0.1797, 0.8617, 0.5712], ["Ga", 0.9955, 0.0048, 0.5705], ["Ga", 0.1813, 0.3361, 0.5708], ["Ga", 0.3271, 0.6729, 0.5703], ["Ga", 0.3271, 0.1497, 0.5713], ["Ga", 0.5126, 0.5159, 0.5685], ["Ga", 0.6594, 0.8121, 0.5712], ["Ga", 0.5152, 0.0038, 0.5696], ["Ga", 0.6602, 0.3444, 0.5733], ["Ga", 0.8519, 0.6703, 0.5708], ["Ga", 0.8352, 0.1695, 0.5614], ["N", 0.1592, 0.6728, 0.5586], ["N", 0.3514, 0.003, 0.5546], ["N", 0.1668, 0.1649, 0.5573], ["N", 0.3388, 0.5099, 0.5575], ["N", 0.502, 0.8304, 0.5573], ["N", 0.4884, 0.3318, 0.5578], ["N", 0.6839, 0.6656, 0.5546], ["N", 0.8224, 0.9929, 0.557], ["N", 0.6719, 0.1797, 0.557], ["N", 0.8354, 0.4972, 0.5578], ["N", 0.0065, 0.8445, 0.5571], ["N", 0.0107, 0.3328, 0.5564], ["Ga", 0.1653, 0.6682, 0.5181], ["Ga", 0.3349, 0.0001, 0.5163], ["Ga", 0.1672, 0.1664, 0.5175], ["Ga", 0.3342, 0.5015, 0.5173], ["Ga", 0.5001, 0.8329, 0.5175], ["Ga", 0.4981, 0.3324, 0.5178], ["Ga", 0.6691, 0.6665, 0.5161], ["Ga", 0.8319, 0.9964, 0.5166], ["Ga", 0.6643, 0.1685, 0.5166], ["Ga", 0.833, 0.4995, 0.5179], ["Ga", 0.0007, 0.8342, 0.5174], ["Ga", 0.0038, 0.336, 0.5163], ["N", 0.0, 0.5, 0.5041], ["N", 0.1667, 0.8333, 0.5041], ["N", 0.0, 0.0, 0.5041], ["N", 0.1667, 0.3333, 0.5041], ["N", 0.3333, 0.6667, 0.5041], ["N", 0.3333, 0.1667, 0.5041], ["N", 0.5, 0.5, 0.5041], ["N", 0.6667, 0.8333, 0.5041], ["N", 0.5, 0.0, 0.5041], ["N", 0.6667, 0.3333, 0.5041], ["N", 0.8333, 0.6667, 0.5041], ["N", 0.8333, 0.1667, 0.5041], ["Ga", 0.0, 0.5, 0.4644], ["Ga", 0.1667, 0.8333, 0.4644], ["Ga", 0.0, 0.0, 0.4644], ["Ga", 0.1667, 0.3333, 0.4644], ["Ga", 0.3333, 0.6667, 0.4644], ["Ga", 0.3333, 0.1667, 0.4644], ["Ga", 0.5, 0.5, 0.4644], ["Ga", 0.6667, 0.8333, 0.4644], ["Ga", 0.5, 0.0, 0.4644], ["Ga", 0.6667, 0.3333, 0.4644], ["Ga", 0.8333, 0.6667, 0.4644], ["Ga", 0.8333, 0.1667, 0.4644], ["N", 0.1667, 0.6667, 0.4514], ["N", 0.3333, 1.0, 0.4514], ["N", 0.1667, 0.1667, 0.4514], ["N", 0.3333, 0.5, 0.4514], ["N", 0.5, 0.8333, 0.4514], ["N", 0.5, 0.3333, 0.4514], ["N", 0.6667, 0.6667, 0.4514], ["N", 0.8333, 1.0, 0.4514], ["N", 0.6667, 0.1667, 0.4514], ["N", 0.8333, 0.5, 0.4514], ["N", 0.0, 0.8333, 0.4514], ["N", 1.0, 0.3333, 0.4514], ["Ga", 0.1667, 0.6667, 0.4116], ["Ga", 0.3333, 1.0, 0.4116], ["Ga", 0.1667, 0.1667, 0.4116], ["Ga", 0.3333, 0.5, 0.4116], ["Ga", 0.5, 0.8333, 0.4116], ["Ga", 0.5, 0.3333, 0.4116], ["Ga", 0.6667, 0.6667, 0.4116], ["Ga", 0.8333, 1.0, 0.4116], ["Ga", 0.6667, 0.1667, 0.4116], ["Ga", 0.8333, 0.5, 0.4116], ["Ga", 0.0, 0.8333, 0.4116], ["Ga", 1.0, 0.3333, 0.4116], ["N", 0.0, 0.5, 0.3986], ["N", 0.1667, 0.8333, 0.3986], ["N", 0.0, 0.0, 0.3986], ["N", 0.1667, 0.3333, 0.3986], ["N", 0.3333, 0.6667, 0.3986], ["N", 0.3333, 0.1667, 0.3986], ["N", 0.5, 0.5, 0.3986], ["N", 0.6667, 0.8333, 0.3986], ["N", 0.5, 0.0, 0.3986], ["N", 0.6667, 0.3333, 0.3986], ["N", 0.8333, 0.6667, 0.3986], ["N", 0.8333, 0.1667, 0.3986], ["Ga", 0.0, 0.5, 0.3589], ["Ga", 0.1667, 0.8333, 0.3589], ["Ga", 0.0, 0.0, 0.3589], ["Ga", 0.1667, 0.3333, 0.3589], ["Ga", 0.3333, 0.6667, 0.3589], ["Ga", 0.3333, 0.1667, 0.3589], ["Ga", 0.5, 0.5, 0.3589], ["Ga", 0.6667, 0.8333, 0.3589], ["Ga", 0.5, 0.0, 0.3589], ["Ga", 0.6667, 0.3333, 0.3589], ["Ga", 0.8333, 0.6667, 0.3589], ["Ga", 0.8333, 0.1667, 0.3589], ["N", 0.1667, 0.6667, 0.3459], ["N", 0.3333, 1.0, 0.3459], ["N", 0.1667, 0.1667, 0.3459], ["N", 0.3333, 0.5, 0.3459], ["N", 0.5, 0.8333, 0.3459], ["N", 0.5, 0.3333, 0.3459], ["N", 0.6667, 0.6667, 0.3459], ["N", 0.8333, 1.0, 0.3459], ["N", 0.6667, 0.1667, 0.3459], ["N", 0.8333, 0.5, 0.3459], ["N", 0.0, 0.8333, 0.3459], ["N", 1.0, 0.3333, 0.3459], ["H", 0.3333, 1.0, 0.3252], ["H", 0.1667, 0.1667, 0.3252], ["H", 0.3333, 0.5, 0.3252], ["H", 0.5, 0.8333, 0.3252], ["H", 0.6667, 0.6667, 0.3252], ["H", 0.6667, 0.1667, 0.3252], ["H", 0.8333, 0.5, 0.3252], ["H", 0.0, 0.8333, 0.3252], ["H", 1.0, 0.3333, 0.3252], ["Ga", 0.0098, 0.4968, 0.9962], ["Ga", 0.152, 0.8334, 0.9992], ["Ga", 0.0056, 0.0272, 0.9983], ["Ga", 0.1469, 0.3124, 0.9993], ["Ga", 0.3385, 0.6815, 0.9996], ["Ga", 0.349, 0.1702, 0.9991], ["Ga", 0.4868, 0.5008, 0.9998], ["Ga", 0.6841, 0.8373, 0.9973], ["Ga", 0.5044, 0.0022, 0.0069], ["Ga", 0.6749, 0.3537, 0.9966], ["Ga", 0.8324, 0.6726, 0.0068], ["Ga", 0.82, 0.1717, 0.9962], ["N", 0.166, 0.6724, 0.0117], ["N", 0.3298, 0.9943, 0.0123], ["N", 0.1829, 0.1697, 0.0143], ["N", 0.3185, 0.4999, 0.0115], ["N", 0.5134, 0.8379, 0.0135], ["N", 0.5064, 0.3435, 0.012], ["N", 0.6593, 0.6629, 0.0137], ["N", 0.8331, 0.0108, 0.0124], ["N", 0.662, 0.1805, 0.0132], ["N", 0.845, 0.5085, 0.0121], ["N", 0.995, 0.8477, 0.0132], ["N", 0.99, 0.3274, 0.013], ["Ga", 0.1659, 0.6665, 0.0518], ["Ga", 0.3312, 0.9996, 0.053], ["Ga", 0.1687, 0.1671, 0.053], ["Ga", 0.3301, 0.4991, 0.0519], ["Ga", 0.502, 0.8321, 0.0534], ["Ga", 0.5014, 0.3347, 0.0521], ["Ga", 0.6639, 0.6663, 0.0535], ["Ga", 0.8334, 0.0018, 0.0519], ["Ga", 0.6693, 0.1706, 0.0531], ["Ga", 0.8352, 0.4988, 0.0526], ["Ga", 0.0011, 0.8373, 0.0533], ["Ga", 0.9985, 0.3323, 0.0522], ["N", 0.0, 0.5, 0.0658], ["N", 0.1667, 0.8333, 0.0658], ["N", 0.0, 0.0, 0.0658], ["N", 0.1667, 0.3333, 0.0658], ["N", 0.3333, 0.6667, 0.0658], ["N", 0.3333, 0.1667, 0.0658], ["N", 0.5, 0.5, 0.0658], ["N", 0.6667, 0.8333, 0.0658], ["N", 0.5, 0.0, 0.0658], ["N", 0.6667, 0.3333, 0.0658], ["N", 0.8333, 0.6667, 0.0658], ["N", 0.8333, 0.1667, 0.0658], ["Ga", 0.0, 0.5, 0.1055], ["Ga", 0.1667, 0.8333, 0.1055], ["Ga", 0.0, 0.0, 0.1055], ["Ga", 0.1667, 0.3333, 0.1055], ["Ga", 0.3333, 0.6667, 0.1055], ["Ga", 0.3333, 0.1667, 0.1055], ["Ga", 0.5, 0.5, 0.1055], ["Ga", 0.6667, 0.8333, 0.1055], ["Ga", 0.5, 0.0, 0.1055], ["Ga", 0.6667, 0.3333, 0.1055], ["Ga", 0.8333, 0.6667, 0.1055], ["Ga", 0.8333, 0.1667, 0.1055], ["N", 0.1667, 0.6667, 0.1185], ["N", 0.3333, 1.0, 0.1185], ["N", 0.1667, 0.1667, 0.1185], ["N", 0.3333, 0.5, 0.1185], ["N", 0.5, 0.8333, 0.1185], ["N", 0.5, 0.3333, 0.1185], ["N", 0.6667, 0.6667, 0.1185], ["N", 0.8333, 1.0, 0.1185], ["N", 0.6667, 0.1667, 0.1185], ["N", 0.8333, 0.5, 0.1185], ["N", 0.0, 0.8333, 0.1185], ["N", 1.0, 0.3333, 0.1185], ["Ga", 0.1667, 0.6667, 0.1583], ["Ga", 0.3333, 1.0, 0.1583], ["Ga", 0.1667, 0.1667, 0.1583], ["Ga", 0.3333, 0.5, 0.1583], ["Ga", 0.5, 0.8333, 0.1583], ["Ga", 0.5, 0.3333, 0.1583], ["Ga", 0.6667, 0.6667, 0.1583], ["Ga", 0.8333, 1.0, 0.1583], ["Ga", 0.6667, 0.1667, 0.1583], ["Ga", 0.8333, 0.5, 0.1583], ["Ga", 0.0, 0.8333, 0.1583], ["Ga", 1.0, 0.3333, 0.1583], ["N", 0.0, 0.5, 0.1713], ["N", 0.1667, 0.8333, 0.1713], ["N", 0.0, 0.0, 0.1713], ["N", 0.1667, 0.3333, 0.1713], ["N", 0.3333, 0.6667, 0.1713], ["N", 0.3333, 0.1667, 0.1713], ["N", 0.5, 0.5, 0.1713], ["N", 0.6667, 0.8333, 0.1713], ["N", 0.5, 0.0, 0.1713], ["N", 0.6667, 0.3333, 0.1713], ["N", 0.8333, 0.6667, 0.1713], ["N", 0.8333, 0.1667, 0.1713], ["Ga", 0.0, 0.5, 0.211], ["Ga", 0.1667, 0.8333, 0.211], ["Ga", 0.0, 0.0, 0.211], ["Ga", 0.1667, 0.3333, 0.211], ["Ga", 0.3333, 0.6667, 0.211], ["Ga", 0.3333, 0.1667, 0.211], ["Ga", 0.5, 0.5, 0.211], ["Ga", 0.6667, 0.8333, 0.211], ["Ga", 0.5, 0.0, 0.211], ["Ga", 0.6667, 0.3333, 0.211], ["Ga", 0.8333, 0.6667, 0.211], ["Ga", 0.8333, 0.1667, 0.211], ["N", 0.1667, 0.6667, 0.224], ["N", 0.3333, 1.0, 0.224], ["N", 0.1667, 0.1667, 0.224], ["N", 0.3333, 0.5, 0.224], ["N", 0.5, 0.8333, 0.224], ["N", 0.5, 0.3333, 0.224], ["N", 0.6667, 0.6667, 0.224], ["N", 0.8333, 1.0, 0.224], ["N", 0.6667, 0.1667, 0.224], ["N", 0.8333, 0.5, 0.224], ["N", 0.0, 0.8333, 0.224], ["N", 1.0, 0.3333, 0.224], ["H", 0.3333, 1.0, 0.2447], ["H", 0.1667, 0.1667, 0.2447], ["H", 0.3333, 0.5, 0.2447], ["H", 0.5, 0.8333, 0.2447], ["H", 0.6667, 0.6667, 0.2447], ["H", 0.6667, 0.1667, 0.2447], ["H", 0.8333, 0.5, 0.2447], ["H", 0.0, 0.8333, 0.2447], ["H", 1.0, 0.3333, 0.2447], ["Er", 0.2475, 0.8772, 0.8238], ["O", 0.9558, 0.0244, 0.6071], ["Er", 0.6665, 0.3729, 0.7467], ["O", 0.9176, 0.6914, 0.6076], ["O", 0.8165, 0.9837, 0.855], ["Er", 0.06, 0.5529, 0.702], ["Er", 0.2037, 0.5495, 0.8223], ["N", 0.7381, 0.8196, 0.9609], ["O", 0.7189, 0.6887, 0.8105], ["O", 0.932, 0.8707, 0.9082], ["O", 0.117, 0.9316, 0.8486], ["O", 0.9688, 0.1246, 0.7688], ["Er", 0.4005, 0.8048, 0.8824], ["O", 0.2933, 0.8978, 0.9111], ["O", 0.7641, 0.2355, 0.8335], ["Er", 0.5156, 0.6989, 0.9403], ["Er", 0.7316, 0.2234, 0.6954], ["O", 0.0958, 0.3716, 0.8531], ["O", 0.9705, 0.2524, 0.9121], ["O", 0.0322, 0.1995, 0.6557], ["O", 0.573, 0.2241, 0.9125], ["O", 0.5314, 0.2061, 0.7083], ["Er", 0.1643, 0.3704, 0.9375], ["Er", 0.5801, 0.7709, 0.8223], ["N", 0.7321, 0.2145, 0.7593], ["Er", 0.1654, 0.8218, 0.6365], ["O", 0.2647, 0.735, 0.7928], ["Er", 0.7326, 0.0233, 0.747], ["O", 0.5716, 0.3726, 0.8443], ["O", 0.5727, 0.0166, 0.6063], ["O", 0.8372, 0.8418, 0.7108], ["Ba", 0.1784, 0.0536, 0.9354], ["Er", 0.4191, 0.3083, 0.6958], ["Er", 0.8384, 0.8146, 0.6309], ["O", 0.0528, 0.726, 0.7193], ["Er", 0.0769, 0.514, 0.8858], ["O", 0.7155, 0.438, 0.96], ["Er", 0.5938, 0.2148, 0.8663], ["N", 0.9797, 0.6198, 0.9119], ["O", 0.0462, 0.9255, 0.6548], ["Ba", 0.221, 0.1522, 0.7625], ["N", 0.2148, 0.1486, 0.7113], ["Ba", 0.5814, 0.7462, 0.693], ["N", 0.4022, 0.553, 0.8085], ["N", 0.0421, 0.4698, 0.9592], ["Ba", 0.8564, 0.505, 0.8318], ["O", 0.6034, 0.5156, 0.7141], ["O", 0.7333, 0.6095, 0.6562], ["Ba", 0.3289, 0.9453, 0.7068], ["Ba", 0.8502, 0.7928, 0.7647], ["Ba", 0.3925, 0.6596, 0.7592], ["N", 0.5211, 0.7158, 0.8641], ["Er", 0.0724, 0.6634, 0.7665], ["O", 0.4477, 0.4957, 0.9627], ["Er", 0.8367, 0.0428, 0.9411], ["O", 0.8356, 0.5624, 0.7652], ["N", 0.0729, 0.6017, 0.6561], ["O", 0.6454, 0.9286, 0.7882], ["N", 0.244, 0.0117, 0.6034], ["Ba", 0.3861, 0.4525, 0.8739], ["O", 0.8578, 0.133, 0.7093], ["Er", 0.5295, 0.4955, 0.6318], ["Er", 0.5428, 0.4671, 0.8074], ["Er", 0.5156, 0.1539, 0.6324], ["O", 0.3816, 0.7645, 0.9641], ["Er", 0.845, 0.4763, 0.6337], ["O", 0.3085, 0.3053, 0.9174], ["Er", 0.8924, 0.2042, 0.867], ["N", 0.6113, 0.9173, 0.9131], ["O", 0.2947, 0.6893, 0.6077], ["N", 0.6256, 0.3729, 0.6098], ["Er", 0.717, 0.823, 0.8868], ["O", 0.4937, 0.3248, 0.7737], ["N", 0.2733, 0.5895, 0.9107], ["O", 0.4076, 0.1666, 0.9629], ["O", 0.5321, 0.8862, 0.7256], ["N", 0.1724, 0.6915, 0.8551], ["Er", 0.6228, 0.1033, 0.8038], ["O", 0.8327, 0.4427, 0.7057], ["Er", 0.1686, 0.1425, 0.6308], ["N", 0.1368, 0.5211, 0.7413], ["Er", 0.0004, 0.0589, 0.6937], ["O", 0.7181, 0.9174, 0.649], ["Er", 0.838, 0.364, 0.9325], ["O", 0.0904, 0.8134, 0.9631], ["N", 0.7331, 0.2414, 0.6509], ["Er", 0.5204, 0.0402, 0.9369], ["Er", 0.1811, 0.4988, 0.6333], ["O", 0.2237, 0.3448, 0.6079], ["N", 0.7349, 0.1492, 0.9596], ["O", 0.0152, 0.4763, 0.7969], ["Ba", 0.9809, 0.9972, 0.8207], ["Er", 0.9733, 0.3266, 0.7643], ["O", 0.4043, 0.5942, 0.6521], ["Er", 0.498, 0.8109, 0.6292], ["N", 0.055, 0.1682, 0.9668], ["Er", 0.1741, 0.6897, 0.9422], ["O", 0.3786, 0.9274, 0.654], ["Er", 0.8386, 0.1322, 0.6333], ["N", 0.4681, 0.0093, 0.8392], ["O", 0.977, 0.4241, 0.6071], ["N", 0.6034, 0.6984, 0.6049], ["O", 0.0992, 0.8758, 0.7842], ["Er", 0.8235, 0.6424, 0.699], ["O", 0.8256, 0.3486, 0.8822], ["Er", 0.8415, 0.6948, 0.9372], ["Er", 0.5109, 0.369, 0.937], ["Er", 0.0919, 0.8195, 0.8864], ["O", 0.635, 0.6058, 0.9152], ["O", 0.3968, 0.2724, 0.6512]]}, "structure_after_r2scan": {"lattice_angstrom": [[9.567, 5.524, 0.0], [-9.567, 5.524, 0.0], [0.0, 0.0, 49.235]], "sites_fractional": [["Ga", 0.9971, 0.4911, 0.5712], ["Ga", 0.1781, 0.8594, 0.572], ["Ga", 0.9937, 0.9997, 0.5713], ["Ga", 0.1765, 0.3305, 0.5719], ["Ga", 0.3226, 0.6679, 0.5702], ["Ga", 0.3258, 0.1471, 0.5724], ["Ga", 0.5127, 0.5187, 0.5705], ["Ga", 0.6589, 0.8073, 0.5703], ["Ga", 0.5122, 0.9982, 0.5704], ["Ga", 0.6572, 0.3397, 0.5742], ["Ga", 0.8502, 0.6659, 0.5707], ["Ga", 0.834, 0.1677, 0.5622], ["N", 0.1577, 0.6711, 0.5586], ["N", 0.3501, 0.001, 0.5552], ["N", 0.1649, 0.1611, 0.5579], ["N", 0.3348, 0.5049, 0.5583], ["N", 0.4998, 0.8256, 0.5576], ["N", 0.488, 0.3324, 0.5589], ["N", 0.6839, 0.663, 0.5542], ["N", 0.8223, 0.9914, 0.5575], ["N", 0.6686, 0.1741, 0.5576], ["N", 0.8324, 0.4926, 0.5578], ["N", 0.005, 0.8408, 0.5573], ["N", 0.0087, 0.3305, 0.5566], ["Ga", 0.165, 0.6682, 0.5182], ["Ga", 0.335, 0.0002, 0.5167], ["Ga", 0.167, 0.1661, 0.518], ["Ga", 0.3338, 0.5006, 0.5179], ["Ga", 0.4997, 0.8323, 0.5175], ["Ga", 0.4976, 0.3329, 0.5186], ["Ga", 0.6689, 0.6657, 0.516], ["Ga", 0.832, 0.9964, 0.5168], ["Ga", 0.664, 0.1682, 0.5171], ["Ga", 0.8323, 0.4987, 0.518], ["Ga", 0.0004, 0.8338, 0.5177], ["Ga", 0.0037, 0.3355, 0.5166], ["N", 0.0, 0.5, 0.5041], ["N", 0.1667, 0.8333, 0.5041], ["N", 0.0, 0.0, 0.5041], ["N", 0.1667, 0.3333, 0.5041], ["N", 0.3333, 0.6667, 0.5041], ["N", 0.3333, 0.1667, 0.5041], ["N", 0.5, 0.5, 0.5041], ["N", 0.6667, 0.8333, 0.5041], ["N", 0.5, 0.0, 0.5041], ["N", 0.6667, 0.3333, 0.5041], ["N", 0.8333, 0.6667, 0.5041], ["N", 0.8333, 0.1667, 0.5041], ["Ga", 0.0, 0.5, 0.4644], ["Ga", 0.1667, 0.8333, 0.4644], ["Ga", 0.0, 0.0, 0.4644], ["Ga", 0.1667, 0.3333, 0.4644], ["Ga", 0.3333, 0.6667, 0.4644], ["Ga", 0.3333, 0.1667, 0.4644], ["Ga", 0.5, 0.5, 0.4644], ["Ga", 0.6667, 0.8333, 0.4644], ["Ga", 0.5, 0.0, 0.4644], ["Ga", 0.6667, 0.3333, 0.4644], ["Ga", 0.8333, 0.6667, 0.4644], ["Ga", 0.8333, 0.1667, 0.4644], ["N", 0.1667, 0.6667, 0.4514], ["N", 0.3333, 1.0, 0.4514], ["N", 0.1667, 0.1667, 0.4514], ["N", 0.3333, 0.5, 0.4514], ["N", 0.5, 0.8333, 0.4514], ["N", 0.5, 0.3333, 0.4514], ["N", 0.6667, 0.6667, 0.4514], ["N", 0.8333, 1.0, 0.4514], ["N", 0.6667, 0.1667, 0.4514], ["N", 0.8333, 0.5, 0.4514], ["N", 0.0, 0.8333, 0.4514], ["N", 1.0, 0.3333, 0.4514], ["Ga", 0.1667, 0.6667, 0.4116], ["Ga", 0.3333, 1.0, 0.4116], ["Ga", 0.1667, 0.1667, 0.4116], ["Ga", 0.3333, 0.5, 0.4116], ["Ga", 0.5, 0.8333, 0.4116], ["Ga", 0.5, 0.3333, 0.4116], ["Ga", 0.6667, 0.6667, 0.4116], ["Ga", 0.8333, 1.0, 0.4116], ["Ga", 0.6667, 0.1667, 0.4116], ["Ga", 0.8333, 0.5, 0.4116], ["Ga", 0.0, 0.8333, 0.4116], ["Ga", 1.0, 0.3333, 0.4116], ["N", 0.0, 0.5, 0.3986], ["N", 0.1667, 0.8333, 0.3986], ["N", 0.0, 0.0, 0.3986], ["N", 0.1667, 0.3333, 0.3986], ["N", 0.3333, 0.6667, 0.3986], ["N", 0.3333, 0.1667, 0.3986], ["N", 0.5, 0.5, 0.3986], ["N", 0.6667, 0.8333, 0.3986], ["N", 0.5, 0.0, 0.3986], ["N", 0.6667, 0.3333, 0.3986], ["N", 0.8333, 0.6667, 0.3986], ["N", 0.8333, 0.1667, 0.3986], ["Ga", 0.0, 0.5, 0.3589], ["Ga", 0.1667, 0.8333, 0.3589], ["Ga", 0.0, 0.0, 0.3589], ["Ga", 0.1667, 0.3333, 0.3589], ["Ga", 0.3333, 0.6667, 0.3589], ["Ga", 0.3333, 0.1667, 0.3589], ["Ga", 0.5, 0.5, 0.3589], ["Ga", 0.6667, 0.8333, 0.3589], ["Ga", 0.5, 0.0, 0.3589], ["Ga", 0.6667, 0.3333, 0.3589], ["Ga", 0.8333, 0.6667, 0.3589], ["Ga", 0.8333, 0.1667, 0.3589], ["N", 0.1667, 0.6667, 0.3459], ["N", 0.3333, 1.0, 0.3459], ["N", 0.1667, 0.1667, 0.3459], ["N", 0.3333, 0.5, 0.3459], ["N", 0.5, 0.8333, 0.3459], ["N", 0.5, 0.3333, 0.3459], ["N", 0.6667, 0.6667, 0.3459], ["N", 0.8333, 1.0, 0.3459], ["N", 0.6667, 0.1667, 0.3459], ["N", 0.8333, 0.5, 0.3459], ["N", 0.0, 0.8333, 0.3459], ["N", 1.0, 0.3333, 0.3459], ["H", 0.3333, 1.0, 0.3252], ["H", 0.1667, 0.1667, 0.3252], ["H", 0.3333, 0.5, 0.3252], ["H", 0.5, 0.8333, 0.3252], ["H", 0.6667, 0.6667, 0.3252], ["H", 0.6667, 0.1667, 0.3252], ["H", 0.8333, 0.5, 0.3252], ["H", 0.0, 0.8333, 0.3252], ["H", 1.0, 0.3333, 0.3252], ["Ga", 0.006, 0.4955, 0.9963], ["Ga", 0.1636, 0.8378, 0.9993], ["Ga", 0.0028, 0.0262, 0.9988], ["Ga", 0.1487, 0.3136, 0.9996], ["Ga", 0.338, 0.6815, 0.9998], ["Ga", 0.3461, 0.1654, 0.9992], ["Ga", 0.4891, 0.5006, 0.9994], ["Ga", 0.6778, 0.832, 0.9963], ["Ga", 0.529, 0.0141, 0.9985], ["Ga", 0.6743, 0.3532, 0.9971], ["Ga", 0.8364, 0.6754, 0.0063], ["Ga", 0.8213, 0.167, 0.9988], ["N", 0.1652, 0.67, 0.012], ["N", 0.3435, 0.9971, 0.0114], ["N", 0.1816, 0.1688, 0.0141], ["N", 0.3208, 0.5, 0.0114], ["N", 0.5136, 0.8395, 0.0123], ["N", 0.504, 0.3409, 0.0116], ["N", 0.662, 0.6625, 0.0133], ["N", 0.8294, 0.0037, 0.013], ["N", 0.6706, 0.1885, 0.0145], ["N", 0.8438, 0.5097, 0.0118], ["N", 0.0002, 0.8492, 0.0126], ["N", 0.9926, 0.3283, 0.0133], ["Ga", 0.1658, 0.6662, 0.0518], ["Ga", 0.3357, 0.9996, 0.0517], ["Ga", 0.1691, 0.1671, 0.053], ["Ga", 0.3303, 0.4995, 0.0518], ["Ga", 0.5027, 0.835, 0.0519], ["Ga", 0.5011, 0.3341, 0.0519], ["Ga", 0.6641, 0.6665, 0.0531], ["Ga", 0.8322, 0.0003, 0.0522], ["Ga", 0.6673, 0.1695, 0.053], ["Ga", 0.8345, 0.4985, 0.0524], ["Ga", 0.002, 0.8377, 0.0529], ["Ga", 0.9985, 0.3324, 0.0524], ["N", 0.0, 0.5, 0.0658], ["N", 0.1667, 0.8333, 0.0658], ["N", 0.0, 0.0, 0.0658], ["N", 0.1667, 0.3333, 0.0658], ["N", 0.3333, 0.6667, 0.0658], ["N", 0.3333, 0.1667, 0.0658], ["N", 0.5, 0.5, 0.0658], ["N", 0.6667, 0.8333, 0.0658], ["N", 0.5, 0.0, 0.0658], ["N", 0.6667, 0.3333, 0.0658], ["N", 0.8333, 0.6667, 0.0658], ["N", 0.8333, 0.1667, 0.0658], ["Ga", 0.0, 0.5, 0.1055], ["Ga", 0.1667, 0.8333, 0.1055], ["Ga", 0.0, 0.0, 0.1055], ["Ga", 0.1667, 0.3333, 0.1055], ["Ga", 0.3333, 0.6667, 0.1055], ["Ga", 0.3333, 0.1667, 0.1055], ["Ga", 0.5, 0.5, 0.1055], ["Ga", 0.6667, 0.8333, 0.1055], ["Ga", 0.5, 0.0, 0.1055], ["Ga", 0.6667, 0.3333, 0.1055], ["Ga", 0.8333, 0.6667, 0.1055], ["Ga", 0.8333, 0.1667, 0.1055], ["N", 0.1667, 0.6667, 0.1185], ["N", 0.3333, 1.0, 0.1185], ["N", 0.1667, 0.1667, 0.1185], ["N", 0.3333, 0.5, 0.1185], ["N", 0.5, 0.8333, 0.1185], ["N", 0.5, 0.3333, 0.1185], ["N", 0.6667, 0.6667, 0.1185], ["N", 0.8333, 1.0, 0.1185], ["N", 0.6667, 0.1667, 0.1185], ["N", 0.8333, 0.5, 0.1185], ["N", 0.0, 0.8333, 0.1185], ["N", 1.0, 0.3333, 0.1185], ["Ga", 0.1667, 0.6667, 0.1583], ["Ga", 0.3333, 1.0, 0.1583], ["Ga", 0.1667, 0.1667, 0.1583], ["Ga", 0.3333, 0.5, 0.1583], ["Ga", 0.5, 0.8333, 0.1583], ["Ga", 0.5, 0.3333, 0.1583], ["Ga", 0.6667, 0.6667, 0.1583], ["Ga", 0.8333, 1.0, 0.1583], ["Ga", 0.6667, 0.1667, 0.1583], ["Ga", 0.8333, 0.5, 0.1583], ["Ga", 0.0, 0.8333, 0.1583], ["Ga", 1.0, 0.3333, 0.1583], ["N", 0.0, 0.5, 0.1713], ["N", 0.1667, 0.8333, 0.1713], ["N", 0.0, 0.0, 0.1713], ["N", 0.1667, 0.3333, 0.1713], ["N", 0.3333, 0.6667, 0.1713], ["N", 0.3333, 0.1667, 0.1713], ["N", 0.5, 0.5, 0.1713], ["N", 0.6667, 0.8333, 0.1713], ["N", 0.5, 0.0, 0.1713], ["N", 0.6667, 0.3333, 0.1713], ["N", 0.8333, 0.6667, 0.1713], ["N", 0.8333, 0.1667, 0.1713], ["Ga", 0.0, 0.5, 0.211], ["Ga", 0.1667, 0.8333, 0.211], ["Ga", 0.0, 0.0, 0.211], ["Ga", 0.1667, 0.3333, 0.211], ["Ga", 0.3333, 0.6667, 0.211], ["Ga", 0.3333, 0.1667, 0.211], ["Ga", 0.5, 0.5, 0.211], ["Ga", 0.6667, 0.8333, 0.211], ["Ga", 0.5, 0.0, 0.211], ["Ga", 0.6667, 0.3333, 0.211], ["Ga", 0.8333, 0.6667, 0.211], ["Ga", 0.8333, 0.1667, 0.211], ["N", 0.1667, 0.6667, 0.224], ["N", 0.3333, 1.0, 0.224], ["N", 0.1667, 0.1667, 0.224], ["N", 0.3333, 0.5, 0.224], ["N", 0.5, 0.8333, 0.224], ["N", 0.5, 0.3333, 0.224], ["N", 0.6667, 0.6667, 0.224], ["N", 0.8333, 1.0, 0.224], ["N", 0.6667, 0.1667, 0.224], ["N", 0.8333, 0.5, 0.224], ["N", 0.0, 0.8333, 0.224], ["N", 1.0, 0.3333, 0.224], ["H", 0.3333, 1.0, 0.2447], ["H", 0.1667, 0.1667, 0.2447], ["H", 0.3333, 0.5, 0.2447], ["H", 0.5, 0.8333, 0.2447], ["H", 0.6667, 0.6667, 0.2447], ["H", 0.6667, 0.1667, 0.2447], ["H", 0.8333, 0.5, 0.2447], ["H", 0.0, 0.8333, 0.2447], ["H", 1.0, 0.3333, 0.2447], ["Er", 0.2168, 0.8467, 0.823], ["O", 0.9485, 0.0057, 0.6081], ["Er", 0.6442, 0.3355, 0.7475], ["O", 0.9078, 0.6772, 0.6076], ["O", 0.8251, 0.9912, 0.86], ["Er", 0.035, 0.5226, 0.7036], ["Er", 0.1791, 0.5247, 0.8227], ["N", 0.722, 0.8107, 0.959], ["O", 0.6806, 0.6435, 0.8092], ["O", 0.9087, 0.8438, 0.9059], ["O", 0.0716, 0.8822, 0.8464], ["O", 0.9396, 0.097, 0.7694], ["Er", 0.3886, 0.809, 0.8774], ["O", 0.2737, 0.8796, 0.9095], ["O", 0.7352, 0.2046, 0.8365], ["Er", 0.4853, 0.6787, 0.9382], ["Er", 0.7127, 0.1927, 0.6953], ["O", 0.0755, 0.3627, 0.8555], ["O", 0.9312, 0.2388, 0.9145], ["O", 0.0109, 0.1567, 0.658], ["O", 0.5401, 0.2055, 0.9115], ["O", 0.518, 0.179, 0.7088], ["Er", 0.127, 0.35, 0.937], ["Er", 0.5405, 0.7211, 0.8193], ["N", 0.7041, 0.182, 0.7638], ["Er", 0.1634, 0.812, 0.6375], ["O", 0.2414, 0.7034, 0.7933], ["Er", 0.7074, 0.9972, 0.7503], ["O", 0.5478, 0.3472, 0.8439], ["O", 0.5591, 0.9982, 0.6073], ["O", 0.8276, 0.807, 0.7085], ["Ba", 0.1439, 0.0364, 0.9354], ["Er", 0.4049, 0.2785, 0.6967], ["Er", 0.84, 0.7973, 0.6321], ["O", 0.023, 0.6869, 0.7218], ["Er", 0.069, 0.5104, 0.8851], ["O", 0.6974, 0.4224, 0.9584], ["Er", 0.5736, 0.1983, 0.8667], ["N", 0.9605, 0.6039, 0.912], ["O", 0.0392, 0.9051, 0.6543], ["Ba", 0.1926, 0.1217, 0.7629], ["N", 0.1977, 0.1175, 0.7115], ["Ba", 0.5808, 0.7458, 0.6933], ["N", 0.3656, 0.5069, 0.8087], ["N", 0.0181, 0.4611, 0.9588], ["Ba", 0.8297, 0.487, 0.8322], ["O", 0.5844, 0.4836, 0.7132], ["O", 0.7278, 0.5885, 0.6558], ["Ba", 0.3002, 0.9185, 0.7084], ["Ba", 0.8256, 0.7512, 0.7632], ["Ba", 0.3569, 0.6108, 0.758], ["N", 0.5092, 0.7145, 0.8618], ["Er", 0.0466, 0.6279, 0.7672], ["O", 0.4557, 0.497, 0.9624], ["Er", 0.789, 0.0253, 0.9421], ["O", 0.8108, 0.5213, 0.7661], ["N", 0.0664, 0.5886, 0.6575], ["O", 0.6374, 0.9055, 0.7924], ["N", 0.2386, 0.0049, 0.6042], ["Ba", 0.3719, 0.4469, 0.8754], ["O", 0.8134, 0.0767, 0.7093], ["Er", 0.5279, 0.4748, 0.6335], ["Er", 0.5094, 0.4261, 0.8067], ["Er", 0.5107, 0.135, 0.6335], ["O", 0.3621, 0.7421, 0.963], ["Er", 0.8409, 0.4576, 0.6341], ["O", 0.282, 0.2934, 0.9194], ["Er", 0.8749, 0.1992, 0.8691], ["N", 0.5892, 0.9116, 0.912], ["O", 0.29, 0.6824, 0.6081], ["N", 0.6217, 0.3564, 0.6113], ["Er", 0.6967, 0.8205, 0.8861], ["O", 0.4669, 0.2973, 0.7715], ["N", 0.2527, 0.5689, 0.9113], ["O", 0.3816, 0.1564, 0.9619], ["O", 0.5089, 0.8475, 0.7302], ["N", 0.1625, 0.6772, 0.8549], ["Er", 0.5999, 0.0678, 0.8076], ["O", 0.812, 0.4073, 0.7066], ["Er", 0.16, 0.1269, 0.6325], ["N", 0.1004, 0.4786, 0.7425], ["Er", 0.981, 0.0267, 0.6946], ["O", 0.709, 0.8918, 0.6476], ["Er", 0.8282, 0.3796, 0.929], ["O", 0.1161, 0.8232, 0.9632], ["N", 0.7289, 0.2212, 0.6514], ["Er", 0.4814, 0.0173, 0.9343], ["Er", 0.1786, 0.498, 0.6331], ["O", 0.1985, 0.325, 0.6097], ["N", 0.6657, 0.0873, 0.9656], ["O", 0.9915, 0.4487, 0.7989], ["Ba", 0.9303, 0.9557, 0.8204], ["Er", 0.9432, 0.2974, 0.7676], ["O", 0.4023, 0.5853, 0.6504], ["Er", 0.5, 0.7823, 0.6265], ["N", 0.0332, 0.1614, 0.968], ["Er", 0.1596, 0.6771, 0.9413], ["O", 0.3621, 0.931, 0.6564], ["Er", 0.8299, 0.105, 0.635], ["N", 0.4349, 0.982, 0.8413], ["O", 0.9797, 0.4289, 0.6071], ["N", 0.5905, 0.6725, 0.6031], ["O", 0.0691, 0.8344, 0.784], ["Er", 0.7979, 0.6032, 0.6986], ["O", 0.8021, 0.3428, 0.8823], ["Er", 0.8015, 0.6787, 0.9342], ["Er", 0.4814, 0.3439, 0.9377], ["Er", 0.0701, 0.8021, 0.8861], ["O", 0.6102, 0.6015, 0.9122], ["O", 0.3892, 0.261, 0.6522]]}, "definitions": "The barrier for holes is the channel's valence edge less the insulator's, and that for electrons is the insulator's conduction edge less the channel's. By our own rule, the glass's valence edge passes over one filled level for every 20 anions, which in oxides usually puts it 0.2 to 0.7 eV under the highest, and with nitrogen can put it further. Its conduction edge passes over up to as many empty levels that are spread over fewer than ten atoms.", "run_times": ["r²SCAN and HSE06 on the channel's crystal in our DFT code (4 atoms): 11 s on 16 vCPUs (Intel Xeon).", "melt, quench and vibrations of the glass with PET-MAD, 6 runs (100 atoms): 1,430 to 2,429 s each on 4 vCPUs (AMD EPYC).", "r²SCAN relaxation of the glass in our DFT code, 6 runs (100 atoms): 231 to 863 s each on 16 vCPUs (Intel Xeon).", "levels of the glass in our DFT code, once with HSE06 and twice with dielectric-dependent PBE0, 6 runs (100 atoms): 412 to 909 s each on 16 vCPUs (Intel Xeon).", "melt and quench of the insulator on the channel with PET-MAD, 10 runs (278 atoms): 721 to 1,579 s each on 16 vCPUs (AMD EPYC, Intel Xeon).", "r²SCAN relaxation of the stack in our DFT code, 10 runs (368 atoms): 763 to 2,109 s each on 16 vCPUs (Intel Xeon)."]}